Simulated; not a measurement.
{"formula": "HfPd2Bi", "space_group": "P4/mmm", "property": "orbital make-up of the electronic states", "method": {"name": "r²SCAN, with Löwdin's projections of the states", "program": "our DFT code", "known_error": "In our tests on 61 crystals, our DFT code and VASP agreed within 0.05 eV on a centre and 1 point on a share nine times in ten, but another choice of orbitals often changes a share by 10 to 60% of itself, and typically moves a centre by 0.1 eV, or by 0.3 for an early metal's d and 0.7 for a metal's p."}, "notes": ["Our DFT code projects the states on free atoms' orbitals, made orthogonal by Löwdin's method, and our own script averages over energy, so counts and shares are approximate.", "A shell's centre is the mean energy of the middle 80% of its filled states, over all its element's atoms, and its marks are the means around their 10% and 90% points. Its count includes its share of the bonds, so a formally empty shell has one too.", "Energies are from the Fermi level, and states are counted down to −12 eV, or −17 for Hf 5d, Bi 6s and Bi 6p. A shell may have gaps between its marks, so its centre is a mean and needn't be a level. Weight in a distant band can pull a mark far out, and the centre too.", "Densities of states are of both spins, and are converged to about 5%, except beside narrow peaks and in dips. Those at the Fermi level are averaged over about 0.1 eV, so beside a steep edge they take in its tail.", "The rest of the states lies in shells that aren't named, such as most elements' outer s, or in no orbital, as between the atoms. Most metals' empty p shells aren't projected on, so their neighbours' counts and shares take in part of that weight.", "These states are calculated without spin–orbit coupling, which would split Bi 6p and Hf 5d."], "values": {"filled_shells": {"Hf 5d": {"electrons_per_atom": 2.8, "centre_eV": -3.26, "lower_mark_eV": -5.5, "upper_mark_eV": -0.8}, "Pd 4d": {"electrons_per_atom": 9.2, "centre_eV": -3.77, "lower_mark_eV": -5.1, "upper_mark_eV": -2.3}, "Bi 6s": {"electrons_per_atom": 1.8, "centre_eV": -11.1, "lower_mark_eV": -12.8, "upper_mark_eV": -3.3}, "Bi 6p": {"electrons_per_atom": 3.3, "centre_eV": -3.68, "lower_mark_eV": -6.2, "upper_mark_eV": -1.0}}, "states_at_the_fermi_level_per_eV_per_atom": 0.34, "mean_states_per_eV_per_atom_in_ranges_from_the_fermi_level": {"−1.5 to 0 eV": 0.4, "−0.3 to 0 eV": 0.28, "0 to 0.3 eV": 0.39, "0 to 1.5 eV": 0.67}, "shares_at_the_fermi_level_percent": {"Hf 5d": 40, "Pd 4d": 23, "Bi 6p": 20, "Bi 6s": 3, "the rest": 15}, "states_at_the_fermi_level_per_eV_per_atom_of_its_element": {"Hf 5d": 0.55, "Pd 4d": 0.15, "Bi 6s": 0.037, "Bi 6p": 0.27}}, "structure": {"cell": {"a": 3.517, "c": 6.342}, "sites": [["Hf", "1a", 0, 0, 0], ["Pd", "2h", 0.5, 0.5, 0.2139], ["Bi", "1b", 0, 0, 0.5]], "relaxed_in": "r²SCAN", "starting_structure": "a calculated one from the Alexandria database"}, "ground_state": {"method": "r²SCAN", "program": "our DFT code", "energy_above_hull_meV_per_atom": 76, "magnetic_order": "none"}, "notes_on_the_results": {"notes": ["Within 1.5 eV of the Fermi level the density of states, per eV and atom and averaged over about 0.1 eV, is highest (1.05) at +1.40 eV. Within 1.5 eV of the Fermi level it is lowest (0.21) at −0.60 eV."]}, "run_times": {"this_property": ["Our DFT code, r²SCAN single point with density of states (4 atoms, 600 k-points, 3,971-point k-mesh for the density of states): 25 s on 4 vCPUs (AMD EPYC)."]}}